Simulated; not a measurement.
{"formula": "CeNiC2", "space_group": "Amm2", "property": "the elastic constants, and the bulk, shear and Young's moduli, in a hybrid", "method": {"name": "small strains in a hybrid, starting from the crystal as relaxed in r²SCAN0", "program": "dft", "run_in": "r²SCAN0", "in_general": "The crystal is strained slightly along each independent direction, in the hybrid that relaxed it and its own magnetic order. Each cell's atoms are relaxed on a coarse k-mesh, and r²SCAN's change of stress on a fine one corrects for that, except in a magnetic or correlated insulator, or where a strain nearly closes r²SCAN's gap. The moduli are Hill's means at 0 K. The DFT code relaxes the crystal and each strained cell's atoms, and gives the stresses. Our own scripts combine them and fit the constants."}, "caution": "Some of these results are doubtful; see the notes after them.", "values": {"bulk_modulus_in_GPa": null, "shear_modulus_in_GPa": null, "Young's_modulus_in_GPa": null}, "structure": {"cell": {"a": 3.892, "b": 4.506, "c": 6.121}, "sites": [["Ce", "2a", 0, 0, 0], ["Ni", "2b", 0.5, 0, 0.3934], ["C", "4e", 0.5, 0.1492, 0.6977]], "relaxed_in": "r²SCAN0", "starting_structure": "a calculated one from the Materials Project"}, "notes_on_the_results": {"notes": ["There are no reliable elastic constants in r²SCAN0. A strained cell lies 1.0 meV per atom lower than it would if its stress were linear in the strain, so the stresses give no reliable elastic constants. That can happen where a strain lets an open shell's orbitals or spins settle into another state, or where the crystal is near an instability.", "A linear fit to the stresses all the same gives, in GPa, C₁₁ = 210, C₁₂ = 87.3, C₁₃ = 79.4, C₂₂ = 317, C₂₃ = 113, C₃₃ = 291, C₄₄ = 128, C₅₅ = 88.2, C₆₆ = 82.3 (atoms relaxed under strains of about 2%, x along a and y in the plane of a and b, averaged over magnetic domains). Hill's mean of those gives a bulk modulus of 150 GPa and a shear modulus of 93.9 GPa. These numbers may be far off, and don't count as results."]}, "run_times": {"this_calculation": ["r²SCAN relaxation in a fixed cell for the elastic constants, 14 runs (8 atoms, 2,016 k-points, spin-polarised): from 4.9 min (5 steps) to 58 min (6 steps) on 16 vCPUs, summing to 3.6 h.", "r²SCAN0 relaxation in a fixed cell for the elastic constants, 9 runs (8 atoms, 126 k-points, spin-polarised): from 13 min (6 steps) to 3.6 h (8 steps) on 16 vCPUs, summing to 11 h.", "r²SCAN single point for the elastic constants, 16 runs (8 atoms, spin-polarised): from 57 s (126 k-points) to 8.3 min (192 k-points) on 4 vCPUs, summing to 42 min.", "r²SCAN single point for the elastic constants, 17 runs (8 atoms, spin-polarised): from 42 s (192 k-points) to 11 min (2,016 k-points) on 16 vCPUs, summing to 68 min.", "r²SCAN single point for the elastic constants, with its SCF unconverged (8 atoms, 126 k-points, spin-polarised): 2.6 min on 4 vCPUs (AMD EPYC).", "r²SCAN0 single point for the elastic constants, 8 runs (8 atoms, 192 k-points, spin-polarised): 12 to 52 min each on 16 vCPUs, summing to 3.9 h.", "Together these used 324 vCPU-hours."]}}